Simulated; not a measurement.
{"material": "amorphous Si₇₃Al₂₇ oxynitride with 20% N", "nominal_atomic_percent": {"Al": 10.02, "N": 12.58, "O": 50.32, "Si": 27.08}, "how_its_cells_were_made": "The learned potential PET-MAD-S 1.6 cooled 6 melts of about 98 atoms (starting temperature 3900 to 4300 K) at 85 to 95 K/ps, with its pressure corrected to DFT's, to 45% of their starting temperature, and then to 300 K in a few ps. VASP, in r²SCAN+rVV10 without spin, then relaxed each glass's atoms and volume at 0 K. Springs kept the hot anions from pairing. So fast a quench leaves more disorder than a real glass has, and the composition may really crystallise or unmix.", "cell": "Number 5 of 6. One cell's values scatter about the glass's.", "atoms_in_the_cell": {"Al": 10, "N": 12, "O": 49, "Si": 26}, "structure": {"method": "A learned potential's quench, last relaxed in r²SCAN+rVV10 by our DFT code.", "cubic_cell_side_angstrom": 10.729, "positions_angstrom": {"Al": [[0.09, 4.52, 7.82], [6.55, 3.44, 9.69], [9.68, 6.22, 1.26], [1.89, 5.98, 0.22], [6.15, 1.55, 2.1], [9.79, 9.68, 6.0], [9.92, 7.21, 9.49], [9.42, 2.42, 8.54], [1.81, 3.17, 9.54], [3.69, 2.36, 4.03]], "N": [[6.87, 0.68, 3.59], [0.26, 10.16, 7.34], [9.38, 2.01, 4.38], [9.3, 2.01, 1.45], [10.57, 6.45, 2.85], [8.96, 4.76, 4.6], [0.38, 3.68, 3.04], [6.69, 3.11, 1.03], [0.43, 0.77, 2.45], [9.68, 3.37, 7.01], [5.76, 9.88, 5.81], [2.49, 6.73, 1.73]], "O": [[2.92, 9.85, 6.47], [8.22, 0.06, 5.94], [10.33, 9.62, 4.38], [5.07, 0.4, 1.44], [4.4, 1.13, 7.32], [3.18, 3.13, 5.51], [4.71, 5.02, 1.47], [2.72, 1.75, 9.34], [6.35, 7.16, 9.79], [1.98, 4.12, 7.85], [4.24, 0.6, 4.61], [2.67, 2.25, 2.61], [10.24, 6.06, 8.28], [5.13, 2.61, 9.4], [6.52, 7.23, 1.72], [1.95, 4.09, 0.56], [8.26, 2.93, 9.84], [9.47, 9.89, 1.69], [0.23, 6.5, 0.06], [8.93, 4.69, 1.1], [2.87, 6.65, 9.72], [7.43, 2.53, 5.69], [6.79, 4.84, 3.13], [4.66, 6.63, 3.52], [6.63, 9.4, 0.29], [6.85, 4.63, 8.5], [0.61, 5.51, 5.31], [6.58, 4.91, 5.74], [3.97, 8.85, 0.22], [7.16, 7.07, 4.24], [2.86, 4.65, 3.2], [6.83, 9.17, 8.08], [6.0, 6.76, 7.23], [3.01, 5.79, 6.06], [2.01, 7.46, 4.24], [0.01, 0.32, 10.28], [8.62, 7.28, 0.24], [0.1, 3.28, 9.29], [8.5, 8.48, 6.27], [9.67, 8.88, 9.24], [1.37, 7.76, 6.72], [5.5, 9.06, 3.27], [4.85, 0.06, 9.58], [4.59, 4.38, 7.37], [1.04, 8.88, 2.29], [9.02, 0.74, 8.5], [2.08, 9.08, 8.95], [4.4, 8.32, 8.41], [5.18, 2.81, 3.05]], "Si": [[8.43, 3.24, 0.73], [4.24, 1.4, 8.93], [1.74, 6.66, 5.6], [4.27, 10.68, 6.25], [3.3, 8.2, 9.59], [7.91, 1.25, 4.8], [10.14, 10.35, 8.85], [10.27, 2.16, 2.95], [5.11, 10.04, 0.25], [7.27, 9.48, 6.55], [1.68, 9.23, 7.36], [10.49, 5.12, 3.92], [1.32, 7.37, 2.77], [5.98, 7.51, 3.21], [5.66, 10.38, 4.17], [5.92, 7.85, 8.39], [7.41, 5.47, 4.49], [3.17, 4.28, 6.64], [3.69, 5.86, 2.48], [5.82, 4.06, 2.16], [10.69, 9.91, 2.87], [1.93, 3.63, 2.28], [6.01, 5.14, 7.23], [10.12, 0.54, 1.03], [7.08, 7.83, 0.34], [8.92, 3.29, 5.55]]}}, "density": {"method": "The volume that VASP's r²SCAN+rVV10 gave after the learned potential's quench.", "known_error": "It was 4% from the measured density (root mean square) in 45 oxide glasses and dense films.", "g_per_cm3": 2.62}, "thermal_conductivity": {"method": "Calculated by the harmonic theory of Allen and Feldman, in r²SCAN+rVV10 without spin, by our plane-wave PAW DFT code. That relaxed the cell's atoms again at its volume, to 0.003 eV/Å, and found its force constants by perturbation theory, at 500 eV and Γ. They were interpolated to 4×4×4 wavevectors, with the long-ranged forces of the Born charges. A mode's diffusivity sums its couplings to the others by the heat flux, and we gave that sum's delta function a Gaussian's standard deviation of 1.6 meV, which is four spacings of the lower half of the modes. The modes have Bose–Einstein statistics, and the structure is frozen at every temperature. Anharmonicity, the long free paths of sound waves, any electrons' heat and a film's interfaces are left out.", "known_error": "It usually reads low, and it failed its check on films. For about 55 bulk oxide glasses at room temperature, it gave a median 0.8 of the measured value, and 0.65 to 1.1 for eight in ten. About a quarter of those were measured as diffusivities, which we multiplied by our own heat capacities. For 19 oxide and nitride films the median was 0.8 too, but that range was 0.5 to 1.6, and it predicted the changes between one laboratory's films no better than assuming none. In–Zn and In–Ga–Zn oxides read 0.45 to 0.75, and no oxide of Hf or Zr could be checked. Other temperatures are nearly unchecked, and the cold values can be much lower still, as Si₃N₄'s was at 100 K.", "at_300_k_w_per_m_k": 1.09, "along_x_y_and_z_at_300_k_w_per_m_k": [1.05, 1.09, 1.13], "by_temperature_w_per_m_k": {"100 K": 0.485, "150 K": 0.714, "200 K": 0.878, "250 K": 0.999, "300 K": 1.09, "400 K": 1.21, "500 K": 1.29, "600 K": 1.34}}, "dielectric_response": {"method": "Perturbation theory in r²SCAN+rVV10 by our DFT code, on a shifted 2×2×2 mesh, with the ions' part from the harmonic modes at Γ. One soft mode can dominate that part in a cell.", "known_error": "These weren't themselves checked against measurements. In 356 oxide cells both constants were a median 2% above those of a method in VASP, whose static constant erred by about 25% against measured oxides. That one was 1.6 to 1.8 times too high for five of nine films with much La or Zr, and only 0.4 to 0.6 of the four highest measured constants, those of Nb₂O₅, SrTa₂O₆, LaLuO₃ and a bismuth borate.", "electronic_dielectric_constant": 2.66, "static_dielectric_constant": 5.43, "mean_born_charges_e": {"Al": 2.7, "N": -2.05, "O": -1.73, "Si": 3.16}}, "run_times": ["r²SCAN+rVV10 relaxation, perturbation theory with a field and Allen–Feldman sums in our DFT code (97 atoms): 336 s on 16 vCPUs (AMD EPYC)."]}